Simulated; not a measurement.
{"subject": "Diffusion of one Nb adatom on Pt(111)", "series": ["Adatoms on Pt(111), in which the adatom changes", "Nb adatoms on metals' close-packed faces, in which the substrate's metal changes"], "substrate": "The cell has Pt₆₄ and one adatom, in 11.10 × 11.10 Å at 60°, and is 22.3 Å high. It was cut from the fcc crystal (a = 3.926 Å in r²SCAN+rVV10), with close-packed rows along x, and its lowest 32 atoms are held. The clean slab was relaxed in each semilocal method, also from one random shake, which found nothing lower by over 0.02 eV. No other reconstruction was tried, whatever the real face does.", "method": {"r²SCAN+rVV10": "Plane-wave PAW in the DFT code, with a cutoff of 570 eV (the middle of a smooth one), 3 × 3 k-points centred on Γ, Gaussian smearing of 0.15 eV extrapolated to zero, and a dipole correction. Sites and saddles were run without spin, unless a test of each found a lower magnetic state. Each site and saddle is converged to 0.03 eV/Å on DFT's own forces, and each saddle's DFT curvature along its path is negative or nearly zero, unless a doubt says otherwise. Forces had an SCF tolerance of 1e-6 eV an atom, which is looser than the default. Each energy had the default, and the program's search for lower electronic states.", "PBEsol": "Converged in the same way at its own lattice constant (-0.2%), with a cutoff of 420 eV. Its points began at r²SCAN+rVV10's, and it had no search of its own for other sites or paths.", "RPBE": "Converged in the same way at its own lattice constant (+1.7%), with a cutoff of 420 eV. Its points began at r²SCAN+rVV10's, and it had no search of its own for other sites or paths.", "search": "The learned potential PET-MAD-S v1.6.0 and then PET-OMAD-S v1.0.0, corrected to this case's 16 r²SCAN+rVV10 points, proposed the structures. From 6 unlike places it found 2 sites and traced 2 paths between sites, and 4 exchanges with one surface atom, of which DFT followed the lowest if it came within about 0.6 eV of the hops. Every energy here is DFT's, but which sites a saddle joins, and the stability of each point in other directions, rest on that corrected potential. An exchange that DFT didn't follow can still end far below the adatom's lowest site.", "left_out": "The energies have no zero-point or thermal part, and no spin–orbit coupling. The cell is neutral, and the surface has no defects but those named."}, "known_errors": ["Against 87 measured barriers on flat faces, mostly of metals, r²SCAN+rVV10's median error is 26% (0.08 eV), more often too high than too low, which misses our mark of 20%. Between cases that share an adatom or a substrate and differ by over 0.1 eV, it has the right order in 169 of 186 pairs, with a mean error of 47% of the mean difference. The measurements have errors too, and those of different laboratories sometimes differ severalfold. On the 67 that all three have, the median errors are 25% in r²SCAN+rVV10, 26% in PBEsol and 19% in RPBE.", "Against 26 measured adsorption energies of metal atoms, nearly all on metals, r²SCAN+rVV10's median error is 26% (0.53 eV; always guessing the measured median gives 15%), and it binds too strongly in 21. That misses our mark of 10%.", "A harder search from other starts, begun on another potential, was made for 24 random cases of this sort. It changed none of 31 barriers by over 0.03 eV, and 2 more had a value in only one of the searches. Rearranged structures are only met by chance, and it met one over 0.1 eV below the usual search's lowest in 1 of those cases. In one its lowest site was 1.6 eV (20%) higher.", "In 15 random cases on flat metals, two more layers with a finer k-mesh and more vacuum changed barriers by a mean of 0.01 eV (2% of their mean size) and at most 0.03 eV, and adsorption energies by a mean of 0.04 eV (1% or less of their mean size) and at most 0.14 eV. In 1 case the larger cell gave no barrier. In one more the two cells' lowest sites were unlike structures, 2.8 eV apart.", "In 11 random cases on flat metals, a wider cell changed barriers by a mean of 0.01 eV (3% of their mean size) and at most 0.07 eV, and adsorption energies by a mean of 0.04 eV (1% of their mean size) and at most 0.11 eV. In one more the two cells' lowest sites were unlike structures, 1.1 eV apart."], "meanings": "An adsorption energy is from the clean slab and the free atom, and is negative where the atom binds. A barrier for hopping is the highest saddle on the lowest route that was found from the adatom's lowest site to a copy of it, less that site's energy. A structure counts as rearranged, and not as a site, if an atom of the slab has left its place, or if the adatom lies over 2 Å below where it would touch the slab from above (by covalent radii).", "doubts": ["Some of these results are doubtful; see the notes after them."], "energies_eV": {"barrier for hopping, in the easiest direction": {"r²SCAN+rVV10": 0.267, "PBEsol": 0.264, "RPBE": 0.246}, "adsorption energy": {"r²SCAN+rVV10": -7.006, "PBEsol": -7.635, "RPBE": -6.525}}, "agreement_between_methods": ["The barrier for hopping spans 0.021 eV among these 3 methods, or 8% of their mean size.", "The adsorption energy spans 1.110 eV among these 3 methods, or 16% of their mean size.", "They agree on the sign of each energy that more than one of them gives."], "rates_per_second": {"about": "At 25, 100, 250 and 400 °C, for crossing one copy of that saddle from the site that its barrier counts from, by transition-state theory with no tunnelling or recrossing. Every method takes r²SCAN+rVV10's prefactors, which treat the adatom alone, on a held slab, as a quantum harmonic oscillator. The prefactors haven't been checked against measurements, and an error of 0.1 eV in a barrier changes a rate 49-fold at 25 °C and 5.6-fold at 400 °C.", "hopping, in the easiest direction": {"prefactor": "4.2e12, 4.2e12, 4.1e12, 4.1e12 (from vibrations of 4.9, 4.9 and 7.5 THz at the site, and 5.8 and 7.6 THz across the saddle)", "r²SCAN+rVV10": "1.3e8, 1.0e9, 1.1e10, 4.2e10", "PBEsol": "1.4e8, 1.1e9, 1.2e10, 4.4e10", "RPBE": "2.9e8, 2.0e9, 1.8e10, 6.0e10", "fastest_over_slowest": "2.3, 1.9, 1.6, 1.4"}}, "routes_in_r²SCAN+rVV10": {"barrier for hopping, in the easiest direction": "Routes of this height span the whole plane. On the corrected potential one of them has 2 moves, of 1.6 and 1.6 Å, and advances by (1.4, -2.4) Å."}, "sites_and_saddles_in_r²SCAN+rVV10": {"lowest site": {"place": "an fcc hollow (above no atom of the second layer)", "nearest_neighbours_A": "3 Pt at 2.36", "height_over_the_clean_slab's_outermost_atom_A": 1.66, "most_displaced_atom_of_the_slab": "Pt, by 0.24 Å", "adatom's_Bader_charge_e": 1.39, "adatom's_Hirshfeld_moment_muB": 0.0, "change_in_the_work_function_eV": -1.24, "atoms_around_the_adatom_A": "Nb 0.00 0.00 0.00; Pt 1.56 -0.90 -1.53; Pt -1.56 -0.90 -1.53; Pt 0.00 1.80 -1.53; Pt 0.00 -3.22 -1.64; Pt 2.79 1.61 -1.64; Pt -2.79 1.61 -1.64; Pt 0.00 -1.58 -3.87; Pt -1.37 0.79 -3.87; Pt 1.37 0.79 -3.87"}, "saddle of the hop": {"energy_over_the_lowest_site_eV": 0.267, "place": "a bridge", "nearest_neighbours_A": "2 Pt at 2.33, 1 Pt at 2.67, 1 Pt at 2.72", "height_over_the_clean_slab's_outermost_atom_A": 1.65, "most_displaced_atom_of_the_slab": "Pt, by 0.27 Å", "adatom's_Bader_charge_e": 1.4, "adatom's_Hirshfeld_moment_muB": 0.0, "change_in_the_work_function_eV": -1.24, "adatom's_rough_share_of_the_motion_along_the_path": 0.85, "atoms_around_the_adatom_A": "Nb 0.00 0.00 0.00; Pt 1.65 -0.02 -1.65; Pt -1.65 -0.02 -1.64; Pt 0.00 2.28 -1.39; Pt 0.00 -2.33 -1.42; Pt 0.00 -0.84 -3.84; Pt 2.83 2.42 -1.64; Pt -2.83 2.41 -1.64; Pt 2.83 -2.48 -1.64; Pt -2.83 -2.47 -1.64"}, "other site 1": {"energy_over_the_lowest_site_eV": 0.052, "place": "an hcp hollow (above an atom of the second layer)", "nearest_neighbours_A": "3 Pt at 2.36", "height_over_the_clean_slab's_outermost_atom_A": 1.63, "most_displaced_atom_of_the_slab": "Pt, by 0.21 Å", "adatom's_Bader_charge_e": 1.4, "adatom's_Hirshfeld_moment_muB": 0.0, "change_in_the_work_function_eV": -1.27, "atoms_around_the_adatom_A": "Nb 0.00 0.00 0.00; Pt -1.55 0.90 -1.54; Pt 0.00 -1.79 -1.54; Pt 1.55 0.90 -1.54; Pt -2.79 -1.61 -1.60; Pt 0.00 3.23 -1.60; Pt 2.80 -1.61 -1.60; Pt 0.00 0.00 -3.80"}}, "clean_surface": {"work_function_eV": {"r²SCAN+rVV10": 5.83, "PBEsol": 5.81, "RPBE": 5.55}, "top_layer's_d_band_centre_from_the_Fermi_level_eV": {"r²SCAN+rVV10": {"Pt": -2.36}}}, "free_atom": {"moment_muB": {"r²SCAN+rVV10": 5.0, "PBEsol": 5.0, "RPBE": 5.0}, "has_fractional_occupations_in": ["PBEsol"]}, "notes_on_the_results": {"doubts": ["For the lowest site, saddle of the hop, other site 1 and clean slab, the program warned in r²SCAN+rVV10 that it couldn't rule out a lower magnetic state."]}, "run_times": ["r²SCAN+rVV10 relaxation of a bulk metal in the DFT code (1 atoms): 10 s on 8 vCPUs (AMD EPYC).", "r²SCAN+rVV10 relaxation of a clean slab (64 atoms): 1,161 s on 16 vCPUs (AMD EPYC).", "search for sites and paths on the learned potential PET-MAD-S v1.6.0 (65 atoms): 218 s on 8 vCPUs (Intel Xeon).", "r²SCAN+rVV10 single points that steer the search in the DFT code, 5 runs (65 atoms): 21 to 31 s each on one H100.", "search for sites and paths on the learned potential PET-OMAD-S v1.0.0, corrected to the DFT points so far, 3 runs (65 atoms): 59 to 161 s each on 8 vCPUs (AMD EPYC, Intel Xeon).", "r²SCAN+rVV10 points that settle a minimum, and its search for lower states, in the DFT code, 2 runs (65 atoms): 80 to 95 s each on one H100.", "r²SCAN+rVV10 points that settle a saddle, and its search for lower states, in the DFT code (65 atoms): 91 s on one H100.", "r²SCAN+rVV10 single point of a clean slab, with the search for lower states, in the DFT code (64 atoms): 1,027 s on 16 vCPUs (AMD EPYC).", "r²SCAN+rVV10 states of a free atom in the DFT code (1 atoms): 95 s on 8 vCPUs (AMD EPYC).", "r²SCAN+rVV10 single points for the adatom's vibrations in the DFT code, 2 runs (65 atoms): 24 to 36 s each on one H100.", "PBEsol relaxation of a bulk metal in the DFT code (1 atoms): 7 s on 8 vCPUs (AMD EPYC).", "PBEsol relaxation of a clean slab, 2 runs (64 atoms): 21 to 217 s each on 16 vCPUs (AMD EPYC).", "PBEsol single point of a clean slab, with the search for lower states, in the DFT code (64 atoms): 193 s on 16 vCPUs (AMD EPYC).", "PBEsol states of a free atom in the DFT code (1 atoms): 28 s on 8 vCPUs (AMD EPYC).", "PBEsol points that settle a minimum, and its search for lower states, in the DFT code, 2 runs (65 atoms): 27 to 29 s each on one H100.", "PBEsol points that settle a saddle, and its search for lower states, in the DFT code (65 atoms): 54 s on one H100.", "RPBE relaxation of a bulk metal in the DFT code (1 atoms): 8 s on 8 vCPUs (AMD EPYC).", "RPBE relaxation of a clean slab, 2 runs (64 atoms): 15 to 217 s each on 16 vCPUs (AMD EPYC).", "RPBE single point of a clean slab, with the search for lower states, in the DFT code (64 atoms): 237 s on 16 vCPUs (AMD EPYC).", "RPBE states of a free atom in the DFT code (1 atoms): 17 s on 8 vCPUs (AMD EPYC).", "RPBE points that settle a minimum, and its search for lower states, in the DFT code, 2 runs (65 atoms): 25 to 35 s each on one H100.", "RPBE points that settle a saddle, and its search for lower states, in the DFT code (65 atoms): 37 s on one H100."]}